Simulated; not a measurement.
{"formula": "Cs2NaFeH6", "space_group": "P-3m1", "property": "refractive index and optical absorption", "method": {"name": "r²SCAN by independent particles, moved to HSE06's gap, without excitons, local fields, phonons or spin–orbit coupling", "program": "dft", "known_error": "We have no test on magnets, and in our tests on 54 other crystals with direct gaps over 1.2 eV, it missed the refractive index measured below the gap by 3% on average."}, "notes": ["HSE06 can open a false gap in a magnetic chalcogenide, pnictide or intermetallic compound of V, Cr, Fe, Co or Ni that is really a metal, or make a real gap far too wide: in one of our tests three times the measured one.", "The onsets share the error of HSE06's gap. In our tests on 44 magnetic insulators of 3d metals, HSE06 missed the measured gap, mostly an edge of absorption, by 0.7 eV on average, and was usually too wide.", "The remaining notes are on the crystal's structure and ground state.", "r²SCAN can choose the wrong magnetic order, or give one to a crystal that really has none.", "r²SCAN puts the magnetic metals Cr, Fe and Co too low in energy beside many of their compounds, so this crystal's energy above the hull may be too high."], "caution": "Some of these results are doubtful; see the notes after them.", "structure": {"cell": {"a": 6.245, "c": 5.502}, "sites": [["Cs", "2d", "1/3", "2/3", 0.2948], ["Na", "1a", 0, 0, 0], ["Fe", "1b", 0, 0, 0.5], ["H", "6i", 0.1223, 0.8777, 0.6706]], "relaxed_in": "r²SCAN", "starting_structure": "a guess, made by putting other elements into another crystal's structure, and relaxing or resizing it with learned potentials"}, "values": {"refractive_index_at_long_wavelengths": 1.66, "electronic_permittivity": 2.74, "refractive_index_at_589_nm": 1.69, "refractive_index_at_589_nm_by_polarisation": {"across c": 1.69, "along c": 1.67}, "birefringence_at_long_wavelengths": 0.019, "birefringence_at_589_nm": 0.02, "abbe_number": 31, "onset_of_direct_absorption_at_1_per_μm_eV": 3.96, "onset_above_band_gap_eV": 0.64, "onset_of_direct_absorption_at_10_per_μm_eV": 5.72, "direct_absorption_at_589_nm_per_μm": 0, "efficiency_of_an_ideal_solar_cell_0.5_μm_thick_by_direct_absorption_percent": 0.2}, "ground_state": {"method": "r²SCAN", "program": "dft", "energy_above_hull_meV_per_atom": 1, "magnetic_order": "antiferromagnetic", "kind_of_order_is_decided_in_this_method": false}, "notes_on_the_results": {"notes": ["Every transition is moved up by 2.06 eV, which makes the least direct gap 3.33 eV, as in HSE06. That is also its band gap, to within 0.02 eV.", "The transition across r²SCAN's least direct gap is forbidden or nearly so: its Kane energy 2|p|²/m is under 0.01 eV. The first transition at that point whose mean Kane energy is 1 eV or more lies 2.90 eV higher.", "Direct absorption that is under 1 per μm, but can still matter in a thick piece, begins at the least direct gap of 3.33 eV.", "The polarisations' onsets lie close together: their spread, from where one reaches 1 per μm to where all do, is 0.07 eV.", "Up to 10 eV, the mean ε₂, smoothed by 0.1 eV, has peaks of 0.19 at 4.1 eV and 5.2 at 6.8 eV.", "The shift exceeds the gap that it corrects, so the strength of the absorption near the edge is uncertain. Where that absorption is strong, the index is uncertain too, even at long wavelengths. In a magnet one shift for all transitions is crude, and those within an ion's own shell, which colour many such crystals, are missing. Its magnetic order, with its orbitals, has less symmetry than the given structure, and so adds to any difference between polarisations. Domains, or warmth, would average that part out.", "The order of its spins splits polarisations that the given structure makes alike, so the spread of the onsets is unsure, and the birefringence may owe something to that order.", "The remaining notes are on the crystal's structure and ground state.", "The magnetic order is undecided, since the lowest states are too close to rank with confidence.", "In its magnetic order, a distortion strains the crystal by up to 0.3% and shifts atoms by up to 0.04 Å, which is averaged out in the structure that is given.", "Without a U, the gap in r²SCAN of a compound with moments on an open d shell can be several times too narrow."]}, "run_times": {"this_property": ["HSE06 single point with band energies (20 atoms, 24 k-points, bands at 3 k-points, spin-polarised): 94 s on 16 vCPUs (Intel Xeon).", "r²SCAN single point with independent-particle optics (20 atoms, 96 k-points, 48-point k-mesh for the optics, 132 bands, k·p interpolation between the k-points, spin-polarised): 58 s on 16 vCPUs (Intel Xeon).", "r²SCAN single point with independent-particle optics (20 atoms, 96 k-points, 1 k-point for the optics, 38 empty bands, spin-polarised): 23 s on 16 vCPUs (Intel Xeon).", "Together these used 47 vCPU-minutes."]}}